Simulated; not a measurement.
{"formula": "Ca2GeSiN4", "space_group": "I-4", "property": "point defect", "of": {"defect": "interstitial H"}, "method": {"name": "r²SCAN supercell at one k-point, searched from several starting structures in PBEsol, corrected for its size, and set against HSE06's band edges", "program": "VASP 6.6.1, with our DFT code for the band edges and the permittivity, and pydefect 0.10.1 for the correction", "known_error": "Hydrogen's levels were 0.07 eV from measured ones on average in eight semiconductors, though in wide gaps it came out deep where a shallow state is also seen; formation energies were 0.5 eV off for Schottky and Frenkel pairs, nearly all in halides, and a like calculation of neutral oxygen vacancies was 0.8 eV off."}, "notes": ["Charges from +1 to −1 were calculated, in a supercell of 64 atoms whose images lie 10.3 Å apart. There, at one mean-value k-point, away from Γ, VASP relaxed ten defect structures with PBEsol, and then, with r²SCAN, the best at each charge that the defect held. A relaxation stops, often at its first step in the second functional, once it is predicted to gain under 4 meV more in the first or 8 meV in the second, and that gain is counted. One that runs out of steps may have up to 50 meV left. The size correction (after Kumagai and Oba) uses a static permittivity of 11 to 21 by axis.", "Only its likeliest places were calculated, so a lower one may have been missed. Only the nearest neighbours are listed, so longer bonds may be left out. HSE06 often makes so wide a gap too narrow, by a few tenths of an eV or, in the widest, by over 2 eV, so levels may lie further from one edge or both than is given, and one just inside the true gap may be missed. The edges' error also passes into the formation energies of charged states, and of those with a shallow or localised carrier.", "The remaining notes are on the crystal's structure and ground state.", "The gap in r²SCAN is typically 20 to 30% too narrow, by our tests."], "caution": "The crystal's structure or ground state is in some doubt; see the notes after the results.", "structure": {"cell": {"a": 5.327, "c": 7.068}, "sites": [["Ca", "2a", 0, 0, 0], ["Ca", "2c", 0, 0.5, 0.25], ["Ge", "2b", 0, 0, 0.5], ["Si", "2d", 0, 0.5, 0.75], ["N", "8g", 0.1591, 0.2599, 0.6295]], "relaxed_in": "r²SCAN", "starting_structure": "a calculated one from the Open Quantum Materials Database"}, "values": {"host_band_gap_eV": 5.01, "stable_charges": [1, -1], "transition_levels": [{"charges": "+1/-1", "above_valence_band_eV": 3.02, "below_conduction_band_eV": 1.99}], "formation_energy_with_fermi_level_at_valence_band_top_eV": {"+1": -0.79, "-1": 5.25}, "formation_energy_with_fermi_level_in_mid_gap_eV": 1.71, "growth_for_these_energies": {"favours_the_defect": "most", "chemical_potentials_from_elements_at_0_K_eV": {"H": -0.71}, "in_equilibrium_with": ["H₂ gas at 1000 K and 1 bar"]}}, "ground_state": {"method": "r²SCAN", "program": "our DFT code", "energy_above_hull_meV_per_atom": 16, "magnetic_order": "none"}, "notes_on_the_results": {"notes": ["Aligned by the mean electrostatic potential, HSE06's valence-band top lies 0.56 eV below r²SCAN's, and its conduction-band bottom 0.11 eV above r²SCAN's, whose gap is 4.34 eV with the supercell's settings. Unless it is said below, a deep level stays put while those edges move, so its depth changes by that edge's shift.", "The level (+1/−1) takes more than one electron at once (negative U), and there the charge 0 lies 1.07 eV higher.", "At a charge of +1, it has 1 N at 1.02 Å. At a charge of −1, it has 1 Si at 1.60 Å and 2 Ca at 2.07 to 2.22 Å.", "With the Fermi level at the valence-band top, the formation energy is 3.29 eV at a charge of 0. By these runs that charge is never stable.", "H₂ is taken as no richer than at 1000 K and 1 bar, and all else is at 0 K. With the Fermi level less than 0.79 eV above the valence-band top its energy is below zero, so it would form until it had pushed the Fermi level back.", "The remaining notes are on the crystal's structure and ground state.", "The crystal lies 16 meV per atom above another structure of this formula, one from our own calculations in space group Pc."]}, "run_times": {"this_property": ["Our DFT code, r²SCAN single point (8 atoms, 108 k-points): 5 s on 4 vCPUs (AMD EPYC).", "Our DFT code, HSE06 single point with band energies (8 atoms, 4×4×4 k-mesh, bands at 2 k-points): 15 s on 16 vCPUs (AMD EPYC).", "Our DFT code, r²SCAN single point with band energies (8 atoms, 6×6×6 k-mesh, bands at 4 k-points): 7 s on 4 vCPUs (AMD EPYC).", "Our DFT code, r²SCAN DFPT Γ-point phonons, permittivity and Born charges with their ground state (8 atoms, 108 k-points, further k-points of its own for the field's response): 13 s on 16 vCPUs (AMD EPYC).", "pydefect, finite-size charge corrections, 10 runs: 2 s each on 4 vCPUs (Intel Xeon), summing to 20 s.", "Its runs, timed or not, include those on the perfect crystal, and any on an element, but not those behind its hull of competing phases."]}}